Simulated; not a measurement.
{"formula": "BaMg2InGe", "space_group": "I4mm", "property": "orbital make-up of the electronic states", "method": {"name": "r²SCAN, with Löwdin's projections of the states", "program": "our DFT code", "known_error": "In our tests on 61 crystals, our DFT code and VASP agreed within 0.05 eV on a centre and 1 point on a share nine times in ten, but another choice of orbitals often changes a share by 10 to 60% of itself, and typically moves a centre by 0.1 eV, or by 0.3 for an early metal's d and 0.7 for a metal's p."}, "notes": ["Our DFT code projects the states on free atoms' orbitals, made orthogonal by Löwdin's method, and our own script averages over energy, so counts and shares are approximate.", "A shell's centre is the mean energy of the middle 80% of its filled states, over all its element's atoms, and its marks are the means around their 10% and 90% points. Its count includes its share of the bonds, so a formally empty shell has one too.", "Energies are from the Fermi level, and states are counted down to −17 eV. A shell may have gaps between its marks, so its centre is a mean and needn't be a level. Weight in a distant band can pull a mark far out, and the centre too.", "Densities of states are of both spins, and are converged to about 5%, except beside narrow peaks and in dips. Those at the Fermi level are averaged over about 0.1 eV, so beside a steep edge they take in its tail.", "The rest of the states lies in shells that aren't named, such as most elements' outer s, or in no orbital, as between the atoms. Most metals' empty p shells aren't projected on, so their neighbours' counts and shares take in part of that weight.", "The empty d shell of Ba is projected on for the shares, and not for the counts.", "The d shell of Ba is wide enough to take in part of the neighbours' states, so its weight at the Fermi level can be too high.", "These states are calculated without spin–orbit coupling, which would split Ba 5p and In 5p."], "values": {"filled_shells": {"Ba 5p": {"electrons_per_atom": 6.0, "centre_eV": -13.87, "lower_mark_eV": -14.0, "upper_mark_eV": -13.5}, "In 5s": {"electrons_per_atom": 1.5, "centre_eV": -5.62, "lower_mark_eV": -7.5, "upper_mark_eV": -2.5}, "In 5p": {"electrons_per_atom": 3.2, "centre_eV": -1.82, "lower_mark_eV": -5.6, "upper_mark_eV": -0.4}, "Ge 4s": {"electrons_per_atom": 1.6, "centre_eV": -8.4, "lower_mark_eV": -9.0, "upper_mark_eV": -4.7}, "Ge 4p": {"electrons_per_atom": 4.0, "centre_eV": -2.16, "lower_mark_eV": -4.3, "upper_mark_eV": -0.9}}, "states_at_the_fermi_level_per_eV_per_atom": 0.28, "mean_states_per_eV_per_atom_in_ranges_from_the_fermi_level": {"−1.5 to 0 eV": 0.5, "−0.3 to 0 eV": 0.27, "0 to 0.3 eV": 0.3, "0 to 1.5 eV": 0.38}, "shares_at_the_fermi_level_percent": {"In 5p": 47, "Ba 5d": 25, "Ge 4p": 13, "In 5s": 1, "Ge 4s": 1, "the rest": 12}, "states_at_the_fermi_level_per_eV_per_atom_of_its_element": {"Ba 5d": 0.35, "In 5s": 0.02, "In 5p": 0.65, "Ge 4s": 0.018, "Ge 4p": 0.18}}, "structure": {"cell": {"a": 4.722, "c": 12.177}, "sites": [["Ba", "2a", 0, 0, 0], ["Mg", "4b", 0, 0.5, 0.2376], ["In", "2a", 0, 0, 0.3828], ["Ge", "2a", 0, 0, 0.6103]], "relaxed_in": "r²SCAN", "starting_structure": "a calculated one from the Open Quantum Materials Database"}, "ground_state": {"method": "r²SCAN", "program": "our DFT code", "energy_above_hull_meV_per_atom": 13, "magnetic_order": "none"}, "notes_on_the_results": {"notes": ["Within 1.5 eV of the Fermi level the density of states, per eV and atom and averaged over about 0.1 eV, is highest (1.01) at −1.40 eV. It stays above half of that from −1.83 to −1.02 eV, which reaches beyond those 1.5 eV. Within 1.5 eV of the Fermi level it is lowest (0.26) at +1.45 eV."]}, "run_times": {"this_property": ["Our DFT code, r²SCAN single point with density of states, 2 runs (5 atoms, 8×8×8 k-mesh, 15×15×15 k-mesh for the density of states): 49 to 56 s each on 4 vCPUs (AMD EPYC).", "Of these, the runs added for the analysis of the shells (methods run: r²SCAN) used 3.3 vCPU-minutes.", "Of these, the runs added for the analysis of the Fermi level (methods run: r²SCAN) used 3.7 vCPU-minutes.", "A calculation may also rest on runs that weren't added for it."]}}